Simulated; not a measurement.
{"formula": "Cu2ZrTe2S", "space_group": "C2/m", "property": "relaxed structure and formation energy", "method": {"name": "r²SCAN", "program": "dft", "known_error": "On compounds other than oxides and halides in our tests, it missed measured formation enthalpies by 0.06 eV per atom and volumes by 1.6% on average. Its competing phases and elements may have used any of our builds. Put on one zero, their energies agreed within 0.13 meV per atom in nine of ten, but about one magnetic run in fifty ended in another state."}, "notes": ["A learned potential took the relaxation's first steps, and DFT finished it. No distortion of lower symmetry was looked for, except any that an order of spins or orbitals brings, so the crystal may be unstable against one.", "The values with spin–orbit coupling rest on a further run, with no atom moved. All the others leave it out.", "The hull is built from a list of measured and predicted phases of these elements, in the same method. Most of those were relaxed by a learned potential and then loosely by DFT, which in a few left the potential's cell as it was.", "In our tests the cohesive energies of 22 transition metals missed by 0.4 eV per atom on average, and a compound carries its elements' errors in proportion.", "A label such as Cu1 counts that element's sites, in the structure's order.", "Our list of phases has no other structure of this formula, so none was compared.", "r²SCAN puts Cu's and Ag's filled d levels too high, so such a compound's gap is typically 0.6 to 1.1 eV too narrow, and can close."], "caution": "Some of these results are doubtful; see the notes after them.", "values": {"formation_energy_eV_per_atom": -0.764, "energy_above_hull_meV_per_atom": 9, "cohesive_energy_eV_per_atom": 4.26, "band_gap_eV": 0.38, "gap_is_direct": false, "least_direct_gap_eV": 0.56, "density_g_per_cm3": 5.94, "volume_Å3_per_atom": 23.57, "magnetic_order": "none", "formation_energy_with_spin_orbit_eV_per_atom": -0.758, "band_gap_with_spin_orbit_eV": 0.32, "least_direct_gap_with_spin_orbit_eV": 0.52, "dimensions_of_bonding": 3, "is_polar": false, "nearest_neighbours_Å": {"Cu–S": 2.31, "Zr–S": 2.53, "Cu–Te": 2.57}, "neighbours": {"Cu1": "2 S at 2.31 and 2.39 Å, 2 Te at 2.57 Å, 1 Cu at 2.66 Å and 2 Zr at 2.97 Å [CuS₂Te₂ tetrahedron, angles 103 to 116°]", "Cu2": "4 Te (2 at 2.60 and 2 at 2.66 Å), 2 Cu at 2.63 Å and 1 Zr at 2.89 Å [CuTe₄ tetrahedron, angles 98 to 120°]", "Zr": "2 S at 2.53 Å (105° apart), 4 Te (1 at 2.79, 2 at 3.09 and 1 at 3.13 Å) and 3 Cu (1 at 2.89 and 2 at 2.97 Å) [ZrS₂Te₄ octahedron, uneven bonds, angles 74 to 105°]", "Te1": "3 Cu (1 at 2.60 and 2 at 2.66 Å) and 3 Zr (2 at 3.09 and 1 at 3.13 Å)", "Te2": "3 Cu (2 at 2.57 and 1 at 2.60 Å) and 1 Zr at 2.79 Å", "S": "2 Cu at 2.31 and 2.39 Å and 2 Zr at 2.53 Å"}, "lowest_mixture_of_other_formulas": [{"formula": "Cu2ZrTe3", "space_group": "C2/m", "share_of_atoms": 0.5, "formation_energy_eV_per_atom": -0.607, "structure_is_from": "the Materials Project"}, {"formula": "CuZr4S8", "space_group": "F-43m", "share_of_atoms": 0.271, "formation_energy_eV_per_atom": -1.664, "structure_is_from": "the Materials Project"}, {"formula": "Cu7Te4", "space_group": "P-3m1", "share_of_atoms": 0.229, "formation_energy_eV_per_atom": -0.081, "structure_is_from": "OQMD"}], "energy_above_that_mixture_meV_per_atom": 9}, "structure": {"cell": {"a": 19.664, "b": 4.011, "c": 7.251, "beta": 98.59}, "sites": [["Cu", "4i", 0.0419, 0, 0.1623], ["Cu", "4i", 0.2868, 0, 0.5774], ["Zr", "4i", 0.3614, 0, 0.9519], ["Te", "4i", 0.25, 0, 0.2182], ["Te", "4i", 0.4204, 0, 0.625], ["S", "4i", 0.0811, 0, 0.8781]], "relaxed_in": "r²SCAN", "before_relaxation": {"source": "a calculated one from the Open Quantum Materials Database", "space_group": "C2/m", "cell": {"a": 19.783, "b": 4.023, "c": 7.247, "beta": 98.6}, "sites": [["Cu", "4i", 0.0423, 0, 0.1601], ["Cu", "4i", 0.2867, 0, 0.5777], ["Zr", "4i", 0.362, 0, 0.9546], ["Te", "4i", 0.2493, 0, 0.214], ["Te", "4i", 0.4201, 0, 0.6241], ["S", "4i", 0.081, 0, 0.8721]]}}, "notes_on_the_results": {"notes": ["With a gap as narrow as this crystal's, r²SCAN can put the wrong valley lowest, as it does in Ge.", "Through its 2 Te and 2 S, Cu1 shares edges with 1 Cu and 2 Zr, and corners with 4 Cu (Cu–Te–Cu 103 to 106°) and 2 Zr. Through its 4 Te, Cu2 shares a face with 1 Zr, edges with 2 Cu, and corners with 4 Cu (Cu–Te–Cu 98 to 106°) and 7 Zr. Through its 4 Te and 2 S, Zr shares a face with 1 Cu, edges with 2 Cu and 4 Zr, and corners with 9 Cu.", "The formation energy is relative to fcc Cu, ω-Zr (lower in r²SCAN than its usual form), trigonal Te and orthorhombic S₈.", "No moments survive from a start with parallel spins.", "The band gap is indirect, from Γ to the zone-boundary point k = (0, 0, 0.5). The least direct gap lies at a point near k = (0.14, 0, 0.14). Here k is in the reciprocal axes of the conventional cell."]}, "run_times": {"relaxation_and_ground_state": ["The learned potential PET-MAD, first guess at the structure, which DFT may not use (12 atoms): 9 s on 4 vCPUs (Intel Xeon).", "r²SCAN single point, 4 runs (12 atoms): from 13 s (48 k-points) to 26 s (160 k-points) on 4 vCPUs (AMD EPYC), summing to 79 s.", "r²SCAN relaxation (12 atoms, 80 k-points, 6 steps): 16 s on 16 vCPUs (AMD EPYC).", "r²SCAN single point with band energies (12 atoms, 96 k-points, bands at 130 k-points): 16 s on 16 vCPUs (AMD EPYC).", "r²SCAN single point with band energies (12 atoms, 96 k-points, bands at 21 k-points): 23 s on 4 vCPUs (AMD EPYC).", "r²SCAN+SOC single point with band energies (12 atoms, 48 k-points, bands at 13 k-points): 16 s on 16 vCPUs (AMD EPYC).", "Together these used 20 vCPU-minutes."]}}